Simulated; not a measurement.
{"fragment": "O", "formula": "O", "covered_by": "CN*, 7 in the cell, or 6.8 a nm²", "face": "Ir(111)", "about": "Part of a network of reactions for the thermal atomic layer deposition of Ir on itself. The slab was cut from the crystal at rev-vdW-DF2's lattice (a = 3.859 Å), and is 11.1 Å thick, with its lowest 67% of atoms held. In rev-vdW-DF2's tests of this slab with Cl, CO and an adatom, a finer k-mesh than the energies' moved an energy of adsorption by up to 0.02 eV (1.0%), a wider cell (where the site was the same) by 0.05 eV (2.3%), and more held layers by 0.06 eV (2.9%), where the percentages are of those energies' mean size.", "method": "Plane-wave PAW DFT in our DFT code. rev-vdW-DF2 made the structures and vibrations, from starts that learned potentials proposed, and r²SCAN+rVV10, optB88-vdW and RPBE are single points on those structures. optB88-vdW is close kin to rev-vdW-DF2, so their agreement shows little. RPBE has no dispersion, so it binds large fragments too weakly, to the slab and to each other. A star marks what is adsorbed. Energies are electronic, with no zero-point energy unless they say so. PET-MAD ran with D3 dispersion. The slab is Ir96, with its lowest 64 atoms held, in a cell of 1.03 nm² by 27.5 Å, with a dipole correction. Its k-mesh is 2×2 shifted for structures and 3×3 shifted for energies, which are extrapolated from a Gaussian smearing of 0.2 eV. Each energy had a search for lower electronic states. rev-vdW-DF2's also tested for a magnet, and the other methods have spin only where it found one. In a bond or a structure the slab's atoms are marked (s) and the layer's (l), and z is from the slab's highest atom under the layer alone. Atoms count as bonded within 1.22 times the sum of their covalent radii plus 0.1 Å, and hollows of different stacking aren't told apart. Wavenumbers are with the slab held still, so by the reduced mass the stretch of a bond to one of its atoms is too low, by up to about half where that atom is much the lighter. The layer is held still too, so the stretch of a heavy atom's bond to one of its light atoms can be several times too low. The layer's copies are spectators, and whatever the equation names is added to them. Every structure has that same count, which stay whole on the slab but are arranged anew, and its energy is taken against the layer alone, as its own search arranged it, which needn't be the lowest way. What is added can squeeze the spectators into the rest of a small cell, which can cost more than on a wide face at this coverage. Only a metal atom that is added, bare or in a complex, may bond to spectators, and not if one of its ligands is their like. Any other bond to one counts as another species, and so as another step. Whether such a layer would form, or last at a process's temperature, isn't tested here.", "the_layer_alone_in_rev-vdW-DF2": {"copies_by_their_bonds": {"C to 2 Ir; N to 1 Ir": 6, "C to 1 Ir": 1}}, "known_errors": ["Against 9 binding energies of H, O and small molecules on Ru, Rh and Ir, derived from measurements, the mean absolute error was 0.33 eV (29% of the mean size) in rev-vdW-DF2, 0.49 (43%) in r²SCAN+rVV10, 0.33 (29%) in optB88-vdW and 0.29 (25%) in RPBE. In rev-vdW-DF2, all of them were too strong. RPBE's error is mostly that of NH₃ and two alkanes, which it binds too weakly or not at all. In rev-vdW-DF2, 7 differences between them of over 0.2 eV (0.61 on average) were 25% off, and 100% had the right sign. So rev-vdW-DF2 missed our pass mark (0.2 eV and 25%, with differences under 50% off and 85% right in sign). Trends between faces are barely tested. No measured case had a halogen, a precursor or a large ligand, or was on Mo or a compound.", "That check is of clean faces. Among spectators only two values were checked, water's binding among O on Ru and CO's barrier to burning among O on Rh (with 0.44 of a layer, against the measured 0.5), and the mean absolute error was 0.18 eV (20% of the mean size) in rev-vdW-DF2, 0.33 (37%) in r²SCAN+rVV10, 0.18 (21%) in optB88-vdW and 0.27 (30%) in RPBE. These are too few for a pass.", "A lower arrangement may exist. A fragment that is no step's reactant has seldom had such a start.", "Of 161 random states and tops on covered faces, a search twice as long from another seed found one lower by over 0.1 eV for 29 (18%), by 1.12 eV at most, and only a higher one for 25. It found one for 1 of the 2 that had none.", "In 14 random cases with no spin in the narrower cells, VASP's r²SCAN+rVV10 gave the saddles' heights over their two ends within 0.008 eV of this program's on average (1.0% of their mean size), and 0.04 eV at worst."], "search": "The learned potential PET-MAD relaxed 72 starts, and then 32 changes to the lowest. Some were set aside, as it bonded to a spectator (12 starts). Another learned potential relaxed the lowest again. DFT relaxed 5 of the proposed structures.", "reaction": "H2O(g) → O* + H2(g)", "its_energy_eV": {"covered": {"rev-vdW-DF2": 1.14, "r²SCAN+rVV10": 1.36, "optB88-vdW": 0.97, "RPBE": 1.29, "range": "0.39 eV, 33% of their mean size (0.39 eV without RPBE)", "signs": "agree"}, "clean": {"rev-vdW-DF2": 0.44, "r²SCAN+rVV10": 0.42, "optB88-vdW": 0.4, "RPBE": 0.85}}, "rise_from_the_clean_face_eV": {"rev-vdW-DF2": 0.7, "r²SCAN+rVV10": 0.94, "optB88-vdW": 0.57, "RPBE": 0.45, "range": "0.49 eV, 74% of their mean size (0.37 eV without RPBE)", "signs": "agree"}, "in_rev-vdW-DF2": {"bonded": "O to 3 Ir", "bonded_on_the_clean_face": "O to 3 Ir", "bonds_to_the_slab_Å": {"O1–Ir(s)": [2.03, 2.04, 2.06]}, "bader_charge_e": -0.7, "work_function_eV": {"the_layer_alone": 7.6, "with_it": 8.41}, "wavenumbers_cm-1": "346 357 521", "to_the_nearest_spectators_Å": ["O1–N(l) 3.06", "O1–C(l) 3.08", "O1–C(l) 3.25"], "structure_Å": "O1 0.00 0.00 1.23; Ir(s) 1.37 0.77 -0.06; Ir(s) -0.01 -1.55 -0.10; Ir(s) -1.39 0.74 -0.10; N(l) -0.60 2.86 2.16; C(l) -2.58 -1.53 1.93; C(l) 2.77 -1.55 1.93"}, "run_times": ["a search for a fragment's layers with the learned potential PET-MAD (132 atoms): 5,350 s on 16 vCPUs (AMD EPYC).", "anneals by molecular dynamics, and relaxations with a learned potential, and not DFT (110 atoms): 112 s on one shared H100.", "relaxations with a learned potential, and not DFT, 2 runs (110 to 111 atoms): 2 s each on one shared H100.", "rev-vdW-DF2 relaxation of a slab in our DFT code, 10 runs (110 to 111 atoms): 85 to 358 s each on 16 vCPUs (AMD EPYC, Intel Xeon).", "rev-vdW-DF2 single point on a slab in our DFT code, with a search for lower electronic states, 3 runs (110 to 111 atoms): 212 to 1,039 s each on 16 vCPUs (AMD EPYC, Intel Xeon).", "a search for a fragment's poses with the learned potential PET-MAD (97 atoms): 48 s on 16 vCPUs (AMD EPYC).", "a search for a fragment's poses among spectators with the learned potential PET-MAD (111 atoms): 559 s on 16 vCPUs (Intel Xeon).", "r²SCAN+rVV10 single point on a slab in our DFT code, with a search for lower electronic states, 2 runs (110 to 111 atoms): 251 to 486 s each on 16 vCPUs (AMD EPYC, Intel Xeon).", "optB88-vdW single point on a slab in our DFT code, with a search for lower electronic states, 2 runs (110 to 111 atoms): 66 to 129 s each on 16 vCPUs (AMD EPYC, Intel Xeon).", "RPBE single point on a slab in our DFT code, with a search for lower electronic states, 2 runs (110 to 111 atoms): 61 to 81 s each on 16 vCPUs (AMD EPYC).", "rev-vdW-DF2 force constants of an adsorbate by finite differences in our DFT code (111 atoms): 398 s on 16 vCPUs (Intel Xeon)."]}